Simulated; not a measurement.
{"formula": "Zn2OS", "space_group": "I-42d", "property": "phonon spectrum", "method": {"name": "harmonic phonons by finite displacements in r²SCAN", "program": "The DFT code for the forces and phonopy 4.13 for the interpolation, with our own scripts for the force constants and sums", "known_error": "In our tests of r²SCAN on insulators without moments, the highest optical frequency at Γ, without any longitudinal shift, was typically 1.3% from the measured one (91 crystals) and the entropy at 298 K 1.2% (62), with nine in ten within about 6 and 4%, but one soft polar mode was 30% too low."}, "notes": ["The force constants are from frozen waves at 10 distinct wavevectors, on a superlattice that is at least 14 Å across.", "The LO–TO splitting is from Born charges and ε∞ found by perturbation theory with r²SCAN.", "The optical frequencies at Γ are without the shift of the longitudinal modes.", "The sums over the modes are given whether or not the crystal survives to each temperature, and leave out anharmonicity and thermal expansion.", "An instability between the calculated wavevectors could be missed, as could a weak one to a uniform strain.", "The Debye temperature is that of a Debye spectrum with the same mean frequency, and can lie far from the usual one, which rests on the sound waves.", "The dispersion's lines are in the reciprocal axes of the conventional cell, and run from Γ up to the wave that doubles the primitive cell. A point with * is interpolated, which is least sure for the lowest branches, and can make a real mode imaginary. At ζ = 0 the longitudinal modes have their shift for that direction.", "Wavevectors q are in the reciprocal axes of the conventional cell.", "The remaining notes are on the crystal's structure and ground state.", "The gap of an oxide of Zn, Cd, In or tetravalent Sn in r²SCAN is often half the real one."], "values": {"has_imaginary_modes": false, "highest_frequency_cm-1": 508, "optical_frequencies_at_gamma_cm-1": [102, 102, 136, 136, 139, 145, 203, 204, 256, 280, 289, 289, 335, 335, 339, 430, 430, 434, 450, 450, 476], "highest_longitudinal_frequency_at_gamma_cm-1": 508, "frequencies_at_zone_boundary_cm-1": {"q = (1/2, 1/2, 0)": [74, 74, 79, 79, 93, 93, 133, 133, 194, 194, 230, 230, 288, 288, 315, 315, 332, 332, 428, 428, 453, 453, 470, 470], "q = (0, 0, 1)": [79, 79, 93, 93, 113, 113, 124, 124, 164, 164, 235, 235, 299, 299, 326, 326, 328, 328, 428, 428, 448, 448, 490, 490], "q = (1/2, 0, 1/2)": [79, 82, 98, 103, 116, 118, 137, 149, 171, 177, 191, 234, 287, 303, 305, 336, 338, 348, 432, 433, 445, 454, 478, 499]}, "dispersion_cm-1": {"(ζ, 0, 0)": {"ζ = 0": [0, 0, 0, 102, 102, 137, 137, 139, 145, 203, 204, 256, 280, 289, 334, 335, 339, 344, 430, 434, 448, 450, 476, 501], "ζ = 1/4*": [44, 52, 86, 103, 106, 125, 131, 138, 147, 195, 204, 248, 282, 296, 323, 334, 337, 352, 429, 433, 452, 457, 471, 499], "ζ = 1/2": [78, 85, 90, 97, 118, 132, 134, 147, 161, 180, 198, 231, 287, 302, 308, 330, 337, 353, 430, 432, 451, 459, 468, 500], "ζ = 3/4*": [82, 86, 94, 104, 106, 121, 123, 135, 173, 176, 217, 228, 294, 301, 309, 328, 330, 345, 430, 431, 449, 453, 481, 493], "ζ = 1": [79, 79, 93, 93, 113, 113, 124, 124, 164, 164, 235, 235, 299, 299, 326, 326, 328, 328, 428, 428, 448, 448, 490, 490]}, "(ζ, ζ, 0)": {"ζ = 0": [0, 0, 0, 102, 102, 137, 137, 139, 145, 203, 204, 256, 280, 289, 334, 335, 339, 344, 430, 434, 448, 450, 476, 501], "ζ = 1/8*": [24, 42, 68, 100, 107, 128, 133, 139, 144, 199, 205, 252, 282, 289, 333, 336, 338, 343, 430, 431, 452, 453, 476, 498], "ζ = 1/4": [47, 77, 93, 101, 110, 126, 127, 136, 143, 195, 211, 242, 285, 289, 330, 333, 335, 337, 428, 430, 455, 458, 475, 484], "ζ = 3/8*": [66, 82, 89, 90, 102, 103, 116, 145, 171, 197, 222, 235, 288, 288, 322, 323, 331, 332, 427, 429, 452, 464, 465, 473], "ζ = 1/2": [74, 74, 79, 79, 93, 93, 133, 133, 194, 194, 230, 230, 288, 288, 315, 315, 332, 332, 428, 428, 453, 453, 470, 470]}, "(0, 0, ζ)": {"ζ = 0": [0, 0, 0, 102, 102, 137, 137, 139, 145, 203, 204, 256, 289, 289, 321, 335, 335, 339, 430, 430, 450, 450, 476, 508], "ζ = 1/4*": [29, 29, 45, 101, 101, 135, 135, 135, 140, 204, 209, 253, 290, 290, 322, 334, 334, 338, 430, 430, 450, 450, 477, 507], "ζ = 1/2": [55, 55, 88, 98, 98, 126, 129, 131, 131, 203, 220, 245, 294, 294, 323, 331, 331, 336, 430, 430, 449, 449, 480, 503], "ζ = 3/4*": [72, 72, 94, 94, 115, 118, 126, 126, 132, 190, 229, 239, 297, 297, 325, 327, 327, 332, 429, 429, 449, 449, 484, 497], "ζ = 1": [79, 79, 93, 93, 113, 113, 124, 124, 164, 164, 235, 235, 299, 299, 326, 326, 328, 328, 428, 428, 448, 448, 490, 490]}}, "density_of_states": {"bin_width_cm-1": 40, "percent_of_modes": [0, 6, 18, 11, 7, 7, 1, 13, 12, 0, 8, 13, 4]}, "mean_frequency_cm-1": 261, "mean_frequency_by_element_cm-1": {"Zn": 165, "O": 426, "S": 286}, "debye_temperature_of_the_mean_frequency_K": 500, "widest_gap_cm-1": 74, "branch_groups": [{"branches": 12, "range_cm-1": [0, 256], "kinetic_energy_percent": {"Zn": 88}}, {"branches": 6, "range_cm-1": [280, 353], "kinetic_energy_percent": {"S": 79, "Zn": 18}}, {"branches": 2, "range_cm-1": [427, 434], "kinetic_energy_percent": {"O": 88}}, {"branches": 4, "range_cm-1": [444, 508], "kinetic_energy_percent": {"O": 90}}], "zero_point_energy_meV_per_atom": 48.5, "vibrational_free_energy_meV_per_atom": {"50 K": 48, "100 K": 46, "200 K": 32, "298 K": 10, "600 K": -98, "1000 K": -298}, "vibrational_entropy_J_per_K_mol_atoms": {"50 K": 2.3, "100 K": 7.6, "200 K": 17.7, "298 K": 25.7, "600 K": 41.7, "1000 K": 54.1}, "isochoric_heat_capacity_J_per_K_mol_atoms": {"50 K": 4.8, "100 K": 10.9, "200 K": 18.3, "298 K": 21.4, "600 K": 23.9, "1000 K": 24.6}, "isochoric_specific_heat_at_298_K_J_per_g_K": 0.478, "mean_on_site_force_constant_N_per_m": {"Zn": 135, "O": 179, "S": 170}, "rms_displacement_along_one_axis_at_298_K_Å": {"Zn": 0.096, "O": 0.086, "S": 0.089}, "rms_displacement_along_one_axis_at_0_K_Å": {"Zn": 0.045, "O": 0.054, "S": 0.048}, "rms_displacement_by_axis_at_298_K_Å": {"Zn": {"c": 0.096, "perpendicular to c": 0.095}, "O": {"c": 0.087, "perpendicular to c": 0.085}, "S": {"c": 0.092, "perpendicular to c": 0.087}}}, "structure": {"cell": {"a": 4.958, "c": 9.901}, "sites": [["Zn", "8d", 0.1943, 0.25, 0.125], ["O", "4a", 0, 0, 0], ["S", "4b", 0, 0, 0.5]], "relaxed_in": "r²SCAN", "starting_structure": "a calculated one from the Open Quantum Materials Database"}, "ground_state": {"method": "r²SCAN", "program": "dft", "energy_above_hull_meV_per_atom": 65, "magnetic_order": "none"}, "notes_on_the_results": {"notes": ["The zone's boundary is listed only where a wave doubles the cell. The softest mode there has 77% of its kinetic energy on Zn and 20% on S."]}, "run_times": {"this_property": ["r²SCAN single point, 9 runs (8 atoms, 256 k-points): 13 to 24 s each on 4 vCPUs (AMD EPYC), summing to 3.2 min.", "r²SCAN single point, 60 runs: from 10 s (16 atoms, 128 k-points) to 41 s (32 atoms, 64 k-points) on 16 vCPUs (AMD EPYC), summing to 25 min.", "r²SCAN DFPT permittivity and Born charges with their ground state (8 atoms, 128 k-points, further k-points of its own for the field's response): 29 s on 4 vCPUs (AMD EPYC 9R45).", "phonopy, phonon spectrum and thermal properties from given force constants (8 atoms): 2 s on 4 vCPUs (Intel Xeon).", "phonopy, phonon density of states from given force constants (8 atoms): 2 s on 4 vCPUs (Intel Xeon).", "phonopy, phonon dispersion from given force constants (8 atoms): 1 s on 4 vCPUs (Intel Xeon).", "Together these used 7.0 vCPU-hours."]}}